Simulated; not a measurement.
{"formula": "Th3Si2", "space_group": "P4/mbm", "property": "relaxed structure and ground state", "method": {"name": "AM05", "program": "VASP 6.6.1", "in_general": "The crystal is relaxed with density functional theory in VASP, a plane-wave PAW code, using AM05, a GGA functional, with spin. DFT starts from a learned potential's guess (PET-MAD or PET-OMat) where that lies near the starting structure, and from the starting structure too where the guess goes far. A few collinear magnetic orders are tried wherever a moment survives, and the relaxation keeps the starting symmetry unless such an order lowers it. All this is at 0 K, for perfectly ordered crystals, without zero-point energy, spin–orbit coupling, a Hubbard U or long-range dispersion forces. VASP gives the energies, forces and stresses, and our own optimiser moves the atoms and the cell, with the stress corrected for the finite cutoff."}, "notes": ["Thorium has no stable isotope, so this crystal is radioactive."], "values": {"volume_Å3_per_atom": 24.67, "density_g_per_cm3": 10.13, "formation_energy_eV_per_atom": -0.707, "band_gap_eV": 0.0, "magnetic_order": "none"}, "structure": {"cell": {"a": 7.751, "c": 4.107}, "sites": [["Th", "2a", 0, 0, 0], ["Th", "4h", 0.1808, 0.6808, 0.5], ["Si", "4g", 0.3872, 0.8872, 0]], "relaxed_in": "AM05", "starting_structure": "a calculated one from the Materials Project", "before_relaxation": {"space_group": "P4/mbm", "cell": {"a": 7.867, "c": 4.156}, "sites": [["Th", "2a", 0, 0, 0], ["Th", "4h", 0.1811, 0.6811, 0.5], ["Si", "4g", 0.3875, 0.8875, 0]]}}, "notes_on_the_results": {"notes": ["Relaxed Th₃Si₂: space group P4/mbm, 10 atoms in the primitive cell, 24.67 Å³ per atom, 10.13 g/cm³", "Neighbours: Th1 has 4 Si at 3.13 Å and 8 Th at 3.51 Å. Th2 has 6 Si (2 at 3.06 and 4 at 3.11 Å) and 11 Th (4 at 3.51 and 7 at 3.96 to 4.11 Å). Si has 1 Si at 2.47 Å and 8 Th (2 at 3.06, 4 at 3.11 and 2 at 3.13 Å).", "Formation energy: −0.707 eV per atom, from fcc Th (space group Fm-3m) and Si (space group Fd-3m).", "Magnetism: no moments. No lower state came from starting with parallel spins.", "Band gap (AM05): none, so it is a metal. The density of states at the Fermi level, averaged over about 0.1 eV, is 0.81 per eV per atom."]}, "run_times": {"this_calculation": ["The learned potential PET-MAD, first guess at the structure, which DFT may not use (10 atoms): 13 s on 4 vCPUs (AMD EPYC).", "VASP, AM05 single point, 4 runs (10 atoms): from 28 s (90 k-points, light settings) to 1.7 min (90 k-points, spin-polarised, light settings) on 16 vCPUs, summing to 4.3 min.", "The learned potential PET-OMat, finite-difference Hessian to precondition DFT's relaxation, 2 runs (10 atoms): 8 to 9 s each on 4 vCPUs.", "VASP, AM05 relaxation, 2 runs (10 atoms): 2.8 min (180 k-points, 3 steps) and 3.6 min (80 k-points, 4 steps) on 16 vCPUs (AMD EPYC).", "VASP, AM05 single point with band energies (10 atoms, 180 k-points, bands at 72 k-points): 2.5 min on 16 vCPUs (AMD EPYC).", "Together these used 3.5 vCPU-hours."]}}